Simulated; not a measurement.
{"formula": "C14H10ClN3O4", "space_group": "P-1", "property": "band gap", "method": {"name": "HSE06, without phonons or spin–orbit coupling, but for the values that name the coupling", "program": "dft", "known_error": ""}, "notes": ["Coordinates of k are in the reciprocal axes of the conventional cell."], "structure": {"cell": {"a": 7.058, "b": 8.017, "c": 11.879, "alpha": 90, "beta": 105.76, "gamma": 102.38}, "sites": [["C", "2i", 0.0074, 0.2516, 0.0061], ["C", "2i", 0.0034, 0.3558, 0.1956], ["C", "2i", 0.0973, 0.2812, 0.1267], ["C", "2i", 0.1455, 0.8458, 0.5661], ["C", "2i", 0.1788, 0.5992, 0.8552], ["C", "2i", 0.1747, 0.6998, 0.044], ["C", "2i", 0.1948, 0.0227, 0.7462], ["C", "2i", 0.214, 0.7591, 0.4901], ["C", "2i", 0.2562, 0.1134, 0.9556], ["C", "2i", 0.2677, 0.6258, 0.9753], ["C", "2i", 0.2808, 0.9369, 0.6667], ["C", "2i", 0.4198, 0.7664, 0.5164], ["C", "2i", 0.4417, 0.1416, 0.3858], ["C", "2i", 0.4874, 0.9446, 0.6894], ["H", "2i", -0.014, 0.8418, 0.5482], ["H", "2i", 0.0146, 0.1661, 0.8414], ["H", "2i", 0.0745, 0.3807, 0.2888], ["H", "2i", 0.1105, 0.6878, 0.4123], ["H", "2i", 0.2411, 0.2499, 0.166], ["H", "2i", 0.2417, 0.7162, 0.1381], ["H", "2i", 0.2817, 0.1335, 0.3702], ["H", "2i", 0.4076, 0.5876, 0.0157], ["H", "2i", 0.4287, 0.9923, 0.8892], ["H", "2i", 0.4052, -0.018, 0.2349], ["O", "2i", 0.032, 0.064, 0.7092], ["O", "2i", 0.3343, 0.349, 0.5275], ["O", "2i", 0.3651, 0.1093, 0.0554], ["O", "2i", 0.3863, 0.6371, 0.3364], ["N", "2i", 0.0894, 0.1784, 0.9287], ["N", "2i", 0.3064, 0.0476, 0.8612], ["N", "2i", 0.4955, 0.6784, 0.4362], ["Cl", "2i", 0.2957, 0.5067, 0.7684]], "relaxed_in": "r²SCAN+rVV10", "starting_structure": "a measured one from the Crystallography Open Database"}, "values": {"band_gap_eV": 2.29, "gap_type": "direct", "valence_top_at": "zone-boundary point k = (0.5, 0, 0)", "conduction_bottom_at": "zone-boundary point k = (0.5, 0, 0)", "least_direct_gap_eV": 2.29, "band_gap_with_spin_orbit_eV": 2.29}, "ground_state": {"method": "r²SCAN+rVV10", "program": "dft", "energy_above_hull_meV_per_atom": 328, "band_gap_eV": 1.54, "magnetic_order": "none"}, "notes_on_the_results": {"notes": ["Spin–orbit coupling doesn't change the gap in r²SCAN on this structure, and so is taken not to change HSE06's.", "The remaining notes are on the crystal's structure and ground state.", "Its volume ends 7% smaller than in the measured structure from which it began. The calculation leaves out thermal and zero-point expansion."]}, "run_times": {"this_property": ["HSE06 single point with band energies (64 atoms, 18 k-points, bands at 7 k-points): 42 s on 32 vCPUs (Intel Xeon).", "r²SCAN single point, 2 runs (64 atoms): 13 s (18 k-points) and 38 s (72 k-points) on 16 vCPUs (Intel Xeon).", "r²SCAN single point with band energies, 2 runs (64 atoms, 18 k-points): 16 s (bands at 38 k-points) and 65 s (bands at 95 k-points) on 16 vCPUs (Intel Xeon).", "r²SCAN+SOC single point with band energies (64 atoms, 18 k-points, with a search for the band edges over many further k-points): 48 s on 16 vCPUs (Intel Xeon).", "Together these used 70 vCPU-minutes.", "Of these, the runs added for a study of the band edges with spin–orbit coupling (methods run: r²SCAN, r²SCAN+SOC) used 48 vCPU-minutes.", "A calculation may also rest on runs that weren't added for it."]}}